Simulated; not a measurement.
{"formula": "C36H29N3O8", "space_group": "P1", "property": "Bader charges", "method": {"name": "r²SCAN+rVV10, with Bader's analysis of the density", "program": "our DFT code", "known_error": "In our tests on over 100 crystals, our DFT code's and VASP's mean charges of an element differed by 0.01 e in the median, and by about 0.3 e at most, in perchlorates, where our DFT code's match a calculation with all the electrons."}, "notes": ["Sites are numbered by element in the order of the structure's list, and are given only where an element's atoms differ by 0.05 e or more.", "A Bader charge is not an oxidation state: in a salt it's usually smaller, and in an alloy it also counts how the atoms share the space.", "Our own script averages the atoms' charges, and gives any maximum of the density on a bond between two like atoms of a non-metal or metalloid to those atoms."], "caution": "The crystal's structure or ground state is in some doubt; see the notes after the results.", "structure": {"cell": {"a": 8.006, "b": 8.113, "c": 11.901, "alpha": 83.12, "beta": 82.37, "gamma": 68.6}, "sites": [["C", "1a", 0, 0, 0], ["C", "1a", 0.012, 0.2094, 0.3419], ["C", "1a", 0.0822, 0.2502, 0.4438], ["C", "1a", 0.0763, 0.1017, 0.9034], ["C", "1a", 0.0781, 0.7757, 0.1487], ["C", "1a", 0.1853, 0.0818, 0.5154], ["C", "1a", 0.1985, 0.8309, 0.8028], ["C", "1a", 0.3292, 0.5565, 0.7027], ["C", "1a", 0.3471, 0.7072, 0.7343], ["C", "1a", 0.358, 0.9666, 0.4541], ["C", "1a", 0.3734, 0.8041, 0.4176], ["C", "1a", 0.3885, 0.2481, 0.1899], ["C", "1a", 0.3818, 0.0195, 0.8045], ["C", "1a", 0.4319, 0.0887, 0.1323], ["C", "1a", 0.4716, 0.4351, 0.6405], ["C", "1a", 0.5059, 0.0217, 0.4336], ["C", "1a", 0.5082, 0.741, 0.7037], ["C", "1a", 0.5052, 0.5408, 0.9792], ["C", "1a", 0.5331, 0.6996, 0.3606], ["C", "1a", 0.529, 0.8935, 0.7356], ["C", "1a", 0.5604, 0.6776, 0.9996], ["C", "1a", 0.6314, 0.465, 0.6099], ["C", "1a", 0.6251, 0.3953, 0.9245], ["C", "1a", 0.6522, 0.6182, 0.6406], ["C", "1a", 0.6663, 0.9172, 0.3771], ["C", "1a", 0.6799, 0.7562, 0.3399], ["C", "1a", 0.6883, 0.9238, 0.7035], ["C", "1a", 0.7357, 0.6695, 0.9639], ["C", "1a", 0.7798, 0.3371, 0.5432], ["C", "1a", 0.8016, 0.3849, 0.8895], ["C", "1a", 0.8133, 0.6518, 0.6092], ["C", "1a", 0.8258, 0.3272, 0.1949], ["C", "1a", 0.8301, 0.8033, 0.6403], ["C", "1a", 0.8555, 0.5235, 0.9093], ["C", "1a", 0.9323, 0.2284, 0.8293], ["C", "1a", 0.9638, 0.5259, 0.5419], ["H", "1a", 0.0247, 0.6879, 0.1147], ["H", "1a", 0.0967, 0.0065, 0.5434], ["H", "1a", 0.1372, 0.179, 0.942], ["H", "1a", 0.1734, 0.3208, 0.4097], ["H", "1a", 0.1991, 0.6987, 0.1898], ["H", "1a", 0.216, 0.1268, 0.5909], ["H", "1a", 0.2041, 0.5335, 0.7273], ["H", "1a", 0.2597, 0.7593, 0.4334], ["H", "1a", 0.3513, 0.0118, 0.1749], ["H", "1a", 0.4041, 0.123, 0.0434], ["H", "1a", 0.3682, 0.5476, 0.0062], ["H", "1a", 0.4582, 0.3171, 0.6153], ["H", "1a", 0.4973, 0.1472, 0.4618], ["H", "1a", 0.4657, 0.7902, 0.0422], ["H", "1a", 0.5419, 0.5737, 0.3331], ["H", "1a", 0.575, 0.0102, 0.1347], ["H", "1a", 0.5819, 0.2891, 0.9082], ["H", "1a", 0.7015, 0.0419, 0.7286], ["H", "1a", 0.7268, 0.4542, 0.1691], ["H", "1a", 0.7808, 0.961, 0.3643], ["H", "1a", 0.7645, 0.2262, 0.2149], ["H", "1a", 0.8048, 0.6734, 0.2965], ["H", "1a", 0.7786, 0.7775, 0.9767], ["H", "1a", 0.8609, 0.1531, 0.7992], ["H", "1a", 0.9359, 0.2854, 0.128], ["H", "1a", 0.9543, 0.8273, 0.6143], ["H", "1a", 0.9913, 0.5197, 0.8806], ["H", "1a", 1.0045, 0.2759, 0.7555], ["H", "1a", 0.9771, 0.8612, 0.2073], ["O", "1a", 0.0644, 0.0657, 0.304], ["O", "1a", 0.0552, 0.8097, 0.8325], ["O", "1a", 0.1073, 0.5466, 0.5136], ["O", "1a", 0.1328, 0.883, 0.056], ["O", "1a", 0.391, 0.1548, 0.8343], ["O", "1a", 0.7708, 0.2011, 0.5146], ["O", "1a", 0.8416, 0.029, 0.0261], ["O", "1a", 0.8938, 0.3551, 0.2945], ["N", "1a", 0.2258, 0.9783, 0.8351], ["N", "1a", 0.3533, 0.3748, 0.2369], ["N", "1a", 0.936, 0.3763, 0.5124]], "relaxed_in": "r²SCAN+rVV10", "starting_structure": "a measured one from the Crystallography Open Database"}, "values": {"mean_charges_e": {"C": 0.31, "H": 0.07, "O": -1.19, "N": -1.27}, "charges_of_unlike_sites_e": {"C1": 1.7, "C2": 1.69, "C3": 0.34, "C4": 0.35, "C5": 0.4, "C6": 0.03, "C7": 1.45, "C8": 0.03, "C9": -0.01, "C10": -0.03, "C11": -0.03, "C12": 0.95, "C13": 1.43, "C14": 0.04, "C15": 0.03, "C16": -0.05, "C17": 0.02, "C18": -0.04, "C19": -0.05, "C20": -0.01, "C21": -0.06, "C22": -0.01, "C23": -0.03, "C24": 0.02, "C25": -0.05, "C26": -0.06, "C27": 0.03, "C28": -0.05, "C29": 1.46, "C30": -0.03, "C31": -0.01, "C32": 0.43, "C33": 0.04, "C34": -0.06, "C35": 0.03, "C36": 1.45, "H1": 0.04, "H2": 0.03, "H3": 0.1, "H4": 0.15, "H5": 0.1, "H6": 0.0, "H7": 0.1, "H8": 0.08, "H9": 0.11, "H10": 0.09, "H11": 0.05, "H12": 0.1, "H13": 0.05, "H14": 0.05, "H15": 0.06, "H16": 0.13, "H17": 0.08, "H18": 0.09, "H19": 0.07, "H20": 0.06, "H21": 0.07, "H22": 0.06, "H23": 0.08, "H24": 0.03, "H25": 0.03, "H26": 0.1, "H27": 0.04, "H28": 0.01, "H29": 0.08, "O1": -1.23, "O2": -1.19, "O3": -1.19, "O4": -1.16, "O5": -1.2, "O6": -1.19, "O7": -1.23, "O8": -1.16, "N1": -1.25, "N2": -1.32, "N3": -1.25}, "mean_basin_volumes_Å3": {"C": 9.1, "H": 6.5, "O": 16.5, "N": 14.9}}, "ground_state": {"method": "r²SCAN+rVV10", "program": "our DFT code", "energy_above_hull_meV_per_atom": 200, "magnetic_order": "none"}, "notes_on_the_results": {"notes": ["The basins leave out 3% of the cell, where the density is under 0.001 electrons per bohr³.", "The remaining notes are on the crystal's structure and ground state.", "In our tests on crystals of molecules, so narrow a gap in r²SCAN+rVV10 was typically 25 to 40% narrower than HSE06's, which may itself be too narrow."]}, "run_times": {"this_property": ["Our DFT code, r²SCAN+rVV10 single point with Bader charges (76 atoms, 60 k-points): 88 s on 16 vCPUs (Intel Xeon)."]}}